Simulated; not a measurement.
{"material": "amorphous SiO₂/largely crystalline HfO₂ with an oxide layer of 75% Ta and 25% Ca", "family": "dipole layers between amorphous silica and largely crystalline hafnia", "design": {"dopant": "Ca", "codopant": "Ta", "share": 75}, "added_cations_1e14_per_cm2": {"Ca": 1.81, "Ta": 5.44}, "method": "Learned potentials made this structure. NEP89 quenched the two films, and PET-MAD relaxed them, and then, with every mass set to 25 u, melted the middle of the stack at 5000 K, held it at 3200 K for 4.5 ps, cooled it to 1400 K in 9 ps and then to 100 K, and relaxed it. r²SCAN at 500 eV (PAW, Γ point, dipole correction) then relaxed it for up to 12 steps, towards 0.12 eV/Å. Atoms tagged 0 stayed where the potentials put them, and those tagged 2 moved as one body. The undoped stacks' and crystalline oxides' values were calculated beforehand in the DFT code, with the same PAW files. A threshold shift is the vacuum step of a blank, which is the same stack with a layer of HfO₂, less this stack's.", "check_against_measurements": "This method missed its check: for six elements, differences between mean shifts were 0.32 V off, where 0.25 was allowed and predicting no change gives 0.44. That supports a large change's direction, and not its size. The other quantities are unchecked. No measured shift was compared for Ca.", "limits": "There is no silicon channel, gate metal or fixed charge, and the layer was put at the interface by hand. The potentials have no explicit long-range electrostatics. PET-MAD's energies favour large dipoles more than r²SCAN's do, so it probably exaggerates differences between layers. The slab's free faces can set its gap. The melt's height is fixed by an assumed volume for each oxide, which the added thickness mostly repeats.", "note": "This is one small glass. Its step scatters from glass to glass by 0.6 to 1.2 V, depending on the layer, so only the mean of many is a prediction. A state's shares are as the DFT code divides it among the atoms, and another division would give other shares.", "zero_of_the_shifts": "The blank only adds HfO₂ to HfO₂, which should shift nothing, yet its vacuum step lies 0.26 ± 0.05 V from that of the stack with no layer, for an unknown cause. So the zero of these shifts is unsure by about that much, and those from the blank were mostly more negative than the measured ones.", "threshold_shift_of_all_cells_V": {"mean": -0.268, "standard_error": 0.07, "cells": 128, "mean_from_the_stack_with_no_layer": -0.003}, "r2SCAN": {"vacuum_step_hafnia_less_silica_eV": -1.225, "slab_gap_eV": 3.738, "highest_filled_state_shares": {"O": 0.94, "Si": 0.04, "Hf": 0.0, "Ta": 0.0, "Ca": 0.01}, "lowest_empty_state_shares": {"O": 0.34, "Si": 0.0, "Hf": 0.1, "Ta": 0.55, "Ca": 0.0}, "threshold_shift_V": -0.171, "largest_force_left_eV_per_angstrom": 0.107, "dopants": {"Ca": {"effective_coordination_number": 4.55, "oxygen_bond_angstrom": 2.347, "share_of_its_oxygens_on_Si": 0.44, "share_of_its_oxygens_on_Hf": 0.33}, "Ta": {"effective_coordination_number": 4.93, "oxygen_bond_angstrom": 1.941, "share_of_its_oxygens_on_Si": 0.21, "share_of_its_oxygens_on_Hf": 0.64}}, "Si_O_Si_bridges": 41, "oxygens_on_one_Si": 14, "O_O_bonds": 0}, "structure_from_the_learned_potentials": {"cell_angstrom": [10.5, 10.5, 30.0], "elements": "O O Si O Si O O O O O Si Si O O O O O O O Si O O Si O O O O O Si O O O O Si O Si O Si O O Si O O O Si O O O Si O Si Si Si Si Si O O O O O O O O O Si Si Si Si O Si O Si O O O Hf O O O O O O O Hf Hf O O O O O Hf Hf O O O O O O Hf Hf O O Hf O Hf O O Hf Hf O Hf Hf O O Hf O Hf O O Hf O O O O O O Hf O Hf O O Hf O O O Hf O Hf Hf O O Hf Hf O O O O O O O O Ta O Ca O O O Ca O O O O O O Ta Ta Ta Ta Ta", "tags": "1110110010000111110001001100101010111010100110110100000000110000011111112122121211122221112122111121111112211221122212222121222211221112112221121111111111111111111111111", "positions_angstrom": [[4.016, 4.986, 17.054], [10.062, 4.045, 9.254], [1.167, 0.649, 9.466], [2.556, 7.418, 8.967], [3.984, 1.822, 19.929], [9.302, 0.408, 18.776], [2.048, 0.667, 8.14], [3.734, 3.728, 6.207], [1.335, 9.638, 10.06], [0.396, 8.59, 7.923], [4.088, 7.032, 8.617], [5.14, 9.681, 7.088], [4.251, 5.845, 7.53], [9.177, 2.985, 15.433], [5.322, 7.844, 12.458], [10.356, 2.341, 13.225], [0.303, 7.3, 10.289], [1.2, 6.31, 12.595], [7.866, 5.01, 7.818], [4.957, 4.532, 6.891], [5.914, 10.472, 8.29], [10.214, 1.078, 8.924], [1.022, 4.642, 8.781], [4.654, 8.32, 7.827], [8.097, 0.038, 9.763], [6.255, 8.92, 10.391], [7.579, 8.41, 8.118], [7.849, 2.363, 8.557], [8.886, 2.528, 13.931], [9.134, 9.117, 6.046], [6.765, 7.704, 16.708], [1.551, 3.405, 7.869], [7.511, 4.325, 10.146], [1.189, 8.236, 9.271], [8.183, 9.145, 15.116], [0.587, 5.962, 11.162], [6.241, 5.458, 12.221], [7.139, 3.821, 8.637], [3.735, 5.779, 12.526], [9.204, 5.132, 5.675], [2.498, 6.056, 13.558], [6.347, 9.361, 6.013], [3.873, 10.435, 6.415], [1.654, 5.123, 10.188], [5.01, 6.403, 11.715], [7.524, 7.031, 5.932], [7.93, 3.738, 13.32], [1.577, 1.611, 10.708], [2.306, 0.413, 6.557], [5.215, 10.496, 12.477], [7.704, 5.474, 6.269], [7.001, 9.549, 9.113], [0.225, 5.644, 6.062], [2.143, 3.384, 6.327], [7.676, 8.526, 6.493], [5.615, 3.677, 8.108], [6.231, 4.824, 5.863], [2.024, 1.841, 5.823], [4.746, 6.557, 10.088], [9.002, 2.375, 10.884], [0.423, 7.21, 5.606], [0.58, 5.734, 7.656], [1.295, 9.807, 5.891], [1.266, 4.502, 5.498], [0.193, 8.676, 6.331], [7.03, 5.076, 13.606], [9.063, 3.988, 10.531], [8.78, 1.467, 9.534], [9.742, 5.094, 11.508], [8.494, 10.005, 13.753], [7.586, 9.312, 12.606], [6.072, 9.284, 11.982], [9.203, 6.964, 22.668], [9.16, 5.39, 18.894], [7.453, 9.716, 24.441], [5.706, 8.427, 24.061], [2.932, 8.042, 19.385], [2.207, 4.444, 22.478], [7.405, 5.492, 20.823], [3.957, 2.034, 24.5], [3.977, 7.804, 16.93], [5.649, 7.805, 18.898], [10.304, 7.563, 14.947], [9.209, 3.185, 24.066], [0.454, 0.6, 22.967], [5.711, 4.435, 22.481], [0.459, 2.034, 24.494], [0.22, 5.346, 16.831], [3.672, 0.436, 20.715], [2.656, 2.385, 19.133], [9.204, 8.428, 24.06], [2.058, 9.496, 20.402], [3.95, 9.718, 24.435], [7.454, 7.276, 24.488], [3.994, 3.102, 20.988], [0.909, 2.836, 17.238], [5.89, 5.155, 18.621], [7.514, 2.998, 20.462], [7.455, 5.844, 22.961], [9.227, 4.178, 20.456], [9.202, 7.508, 17.546], [7.177, 3.029, 17.511], [9.19, 9.578, 20.348], [4.1, 10.162, 18.027], [0.31, 6.705, 18.745], [3.952, 7.278, 24.487], [3.955, 4.473, 24.433], [5.823, 4.126, 20.431], [1.962, 4.456, 16.657], [0.45, 9.719, 24.432], [3.953, 5.847, 22.961], [4.114, 6.502, 18.672], [7.616, 0.475, 20.682], [7.459, 2.031, 24.502], [3.955, 0.6, 22.973], [0.456, 4.474, 24.429], [7.439, 6.747, 18.561], [5.709, 9.686, 22.483], [2.206, 6.966, 22.663], [5.709, 3.182, 24.068], [2.208, 1.714, 22.679], [2.751, 7.539, 14.193], [5.704, 6.96, 22.671], [3.999, 5.583, 20.587], [2.202, 9.69, 22.477], [9.207, 4.439, 22.478], [2.208, 3.186, 24.064], [5.708, 1.711, 22.686], [9.175, 3.996, 17.076], [0.36, 8.319, 20.067], [9.206, 1.714, 22.682], [7.456, 0.597, 22.974], [0.531, 3.051, 20.437], [0.502, 5.578, 20.767], [1.598, 10.356, 18.566], [2.204, 8.43, 24.057], [2.097, 10.283, 13.053], [2.222, 4.206, 20.405], [0.454, 5.849, 22.956], [7.459, 4.472, 24.436], [9.199, 9.689, 22.481], [0.586, 1.656, 18.908], [1.18, 8.883, 14.241], [0.455, 7.278, 24.483], [4.902, 2.598, 16.029], [8.142, 8.052, 19.869], [6.842, 0.145, 17.929], [2.01, 9.907, 15.723], [2.782, 2.378, 13.336], [2.269, 4.982, 14.734], [7.845, 5.452, 16.643], [5.735, 4.056, 16.604], [8.106, 1.097, 13.899], [5.074, 7.537, 14.842], [5.923, 4.838, 14.818], [5.465, 2.12, 19.311], [7.816, 6.404, 14.143], [4.411, 0.93, 14.282], [5.287, 9.685, 15.575], [1.307, 7.746, 17.356], [0.495, 0.364, 20.835], [10.082, 9.907, 13.461], [9.255, 2.768, 18.766], [2.07, 5.352, 18.654], [7.589, 1.53, 19.032], [5.655, 9.306, 17.354], [2.551, 9.119, 17.337], [8.606, 7.354, 15.686], [1.454, 1.469, 12.616]]}, "structure_after_r2SCAN": {"cell_angstrom": [10.5, 10.5, 30.0], "elements": "O O Si O Si O O O O O Si Si O O O O O O O Si O O Si O O O O O Si O O O O Si O Si O Si O O Si O O O Si O O O Si O Si Si Si Si Si O O O O O O O O O Si Si Si Si O Si O Si O O O Hf O O O O O O O Hf Hf O O O O O Hf Hf O O O O O O Hf Hf O O Hf O Hf O O Hf Hf O Hf Hf O O Hf O Hf O O Hf O O O O O O Hf O Hf O O Hf O O O Hf O Hf Hf O O Hf Hf O O O O O O O O Ta O Ca O O O Ca O O O O O O Ta Ta Ta Ta Ta", "tags": "1110110010000111110001001100101010111010100110110100000000110000011111112122121211122221112122111121111112211221122212222121222211221112112221121111111111111111111111111", "positions_angstrom": [[4.095, 5.185, 16.912], [10.067, 4.042, 9.25], [1.161, 0.649, 9.458], [2.556, 7.418, 8.967], [4.039, 2.092, 19.765], [9.366, 0.615, 18.612], [2.048, 0.667, 8.14], [3.734, 3.728, 6.207], [1.333, 9.641, 10.058], [0.396, 8.59, 7.923], [4.088, 7.032, 8.617], [5.14, 9.681, 7.088], [4.251, 5.845, 7.53], [9.136, 3.087, 15.36], [5.354, 7.918, 12.439], [10.408, 2.461, 13.196], [0.28, 7.297, 10.259], [1.24, 6.366, 12.537], [7.866, 5.01, 7.818], [4.957, 4.532, 6.891], [5.914, 10.472, 8.29], [10.201, 1.054, 8.919], [1.022, 4.642, 8.781], [4.654, 8.32, 7.827], [8.077, 0.046, 9.778], [6.265, 8.889, 10.365], [7.579, 8.41, 8.118], [7.849, 2.363, 8.557], [8.923, 2.622, 13.848], [9.134, 9.117, 6.046], [6.812, 7.848, 16.569], [1.551, 3.405, 7.869], [7.523, 4.32, 10.143], [1.189, 8.236, 9.271], [8.264, 9.278, 15.006], [0.593, 5.972, 11.132], [6.315, 5.558, 12.133], [7.139, 3.821, 8.637], [3.794, 5.852, 12.487], [9.204, 5.132, 5.675], [2.542, 6.141, 13.487], [6.347, 9.361, 6.013], [3.873, 10.435, 6.415], [1.666, 5.124, 10.179], [5.06, 6.48, 11.675], [7.524, 7.031, 5.932], [7.971, 3.814, 13.197], [1.579, 1.652, 10.662], [2.306, 0.413, 6.557], [5.298, 10.591, 12.352], [7.704, 5.474, 6.269], [7.001, 9.549, 9.113], [0.225, 5.644, 6.062], [2.143, 3.384, 6.327], [7.676, 8.526, 6.493], [5.615, 3.677, 8.108], [6.231, 4.824, 5.863], [2.024, 1.841, 5.823], [4.776, 6.583, 10.06], [9.017, 2.373, 10.882], [0.423, 7.21, 5.606], [0.58, 5.734, 7.656], [1.295, 9.807, 5.891], [1.266, 4.502, 5.498], [0.193, 8.676, 6.331], [7.132, 5.188, 13.493], [9.074, 3.988, 10.53], [8.776, 1.465, 9.535], [9.766, 5.093, 11.503], [8.559, 10.117, 13.635], [7.652, 9.38, 12.516], [6.125, 9.335, 11.93], [9.269, 7.253, 22.509], [9.236, 5.578, 18.753], [7.519, 10.006, 24.283], [5.772, 8.717, 23.903], [3.026, 8.296, 19.256], [2.274, 4.734, 22.32], [7.459, 5.762, 20.645], [4.023, 2.323, 24.342], [4.027, 8.006, 16.803], [5.725, 8.031, 18.753], [10.372, 7.706, 14.832], [9.275, 3.475, 23.908], [0.521, 0.89, 22.809], [5.777, 4.725, 22.323], [0.525, 2.324, 24.336], [0.293, 5.536, 16.686], [3.715, 0.716, 20.557], [2.727, 2.668, 18.951], [9.27, 8.718, 23.902], [2.13, 9.738, 20.257], [4.016, 10.008, 24.277], [7.52, 7.566, 24.33], [4.048, 3.353, 20.846], [0.914, 3.026, 17.097], [5.948, 5.368, 18.483], [7.577, 3.246, 20.335], [7.521, 6.134, 22.803], [9.295, 4.393, 20.32], [9.26, 7.687, 17.416], [7.246, 3.243, 17.425], [9.258, 9.823, 20.2], [4.194, 10.367, 17.855], [0.359, 6.945, 18.619], [4.018, 7.568, 24.329], [4.021, 4.763, 24.275], [5.892, 4.367, 20.295], [2.022, 4.623, 16.576], [0.517, 10.009, 24.274], [4.019, 6.137, 22.803], [4.186, 6.741, 18.531], [7.681, 0.722, 20.537], [7.525, 2.321, 24.344], [4.022, 0.89, 22.815], [0.523, 4.764, 24.271], [7.507, 6.943, 18.458], [5.775, 9.976, 22.325], [2.272, 7.256, 22.505], [5.775, 3.472, 23.91], [2.274, 2.004, 22.521], [2.784, 7.625, 14.12], [5.771, 7.25, 22.513], [4.063, 5.839, 20.445], [2.268, 9.98, 22.319], [9.273, 4.729, 22.32], [2.274, 3.475, 23.905], [5.774, 2.001, 22.528], [9.268, 4.174, 16.95], [0.432, 8.58, 19.92], [9.272, 2.004, 22.524], [7.523, 0.887, 22.816], [0.61, 3.306, 20.295], [0.569, 5.842, 20.615], [1.693, 10.6, 18.423], [2.27, 8.72, 23.899], [2.189, 10.315, 12.9], [2.29, 4.47, 20.261], [0.52, 6.139, 22.798], [7.526, 4.762, 24.278], [9.265, 9.979, 22.323], [0.64, 1.871, 18.792], [1.25, 9.003, 14.125], [0.522, 7.568, 24.325], [5.001, 2.767, 15.911], [8.234, 8.287, 19.71], [6.914, 0.369, 17.769], [2.048, 10.085, 15.581], [2.822, 2.42, 13.213], [2.328, 5.058, 14.649], [7.938, 5.629, 16.51], [5.801, 4.241, 16.489], [8.131, 1.196, 13.781], [5.099, 7.643, 14.781], [6.02, 4.99, 14.706], [5.534, 2.36, 19.179], [7.975, 6.483, 13.997], [4.567, 1.117, 14.119], [5.372, 9.835, 15.414], [1.372, 7.978, 17.253], [0.559, 0.63, 20.676], [10.157, 10.072, 13.329], [9.321, 2.971, 18.662], [2.14, 5.602, 18.513], [7.653, 1.755, 18.885], [5.747, 9.508, 17.2], [2.62, 9.343, 17.204], [8.673, 7.478, 15.558], [1.464, 1.498, 12.561]]}, "run_times": ["melt and quench of 2 cells with the learned potential PET-MAD, 64 runs (169 atoms): 2,121 to 4,996 s each on 4 vCPUs (AMD EPYC, Intel Xeon).", "r²SCAN relaxation, 128 runs (169 atoms): 104 to 1,045 s each on 16 vCPUs (AMD EPYC, Intel Xeon).", "HSE06 single point, 4 runs (169 atoms): 406 to 755 s each on 16 vCPUs (AMD EPYC)."]}